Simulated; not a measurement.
{"formula": "Sr2MnCu3As4", "space_group": "P-4m2", "property": "electric field gradients and quadrupole couplings", "method": {"name": "r²SCAN", "program": "dft", "known_error": "In our tests on 74 crystals, none a known magnet or with a U, 83 quadrupole couplings lay typically 10% from the measured ones, but small ones can be far off, and in four salts with nearly degenerate d orbitals Fe's Mössbauer splittings were mostly 1.6 to 3 times too large."}, "notes": ["The gradients are for atoms at rest. Vzz is the tensor's principal value of largest size. A coupling is the size of eQVzz/h, for the isotope's tabulated quadrupole moment Q (Stone, IAEA, INDC(NDS)-0833, 2021). A site's number counts its element's sites in the structure's order.", "The gradients are those of the magnetic state, whose order, uneven filling of the orbitals or slight distortion can give a site a gradient or an asymmetry that the structure's symmetry forbids. Where it makes a site's atoms differ, the largest is given. An NQR line leaves out the hyperfine field of that order, which would split it.", "The remaining notes are on the crystal's structure and ground state.", "r²SCAN can give a metal moments that are too large, or that the real one lacks, and can choose the wrong order."], "caution": "Some of these results are doubtful; see the notes after them.", "values": {"sites": {"Sr": {"Vzz_1e21_V_per_m2": 1.05, "asymmetry": 0.04, "isotope": "87Sr", "quadrupole_coupling_size_MHz": 7.72, "highest_NQR_line_MHz": 1.29}, "Mn": {"Vzz_1e21_V_per_m2": 0.42, "asymmetry": 0.0, "isotope": "55Mn", "quadrupole_coupling_size_MHz": 3.34, "highest_NQR_line_MHz": 1.0}, "Cu1": {"Vzz_1e21_V_per_m2": 0.32, "asymmetry": 0.0, "Vzz_axis": "along c", "isotope": "63Cu", "quadrupole_coupling_size_MHz": 1.71, "highest_NQR_line_MHz": 0.855}, "Cu2": {"Vzz_1e21_V_per_m2": -1.9, "asymmetry": 0.11, "Vzz_axis": "along c (towards a neighbouring As)", "isotope": "63Cu", "quadrupole_coupling_size_MHz": 10.1, "highest_NQR_line_MHz": 5.07}, "As1": {"Vzz_1e21_V_per_m2": -20.0, "asymmetry": 0.0, "isotope": "75As", "quadrupole_coupling_size_MHz": 150, "highest_NQR_line_MHz": 75.1}, "As2": {"Vzz_1e21_V_per_m2": -19.9, "asymmetry": 0.0, "isotope": "75As", "quadrupole_coupling_size_MHz": 150, "highest_NQR_line_MHz": 75.0}, "As3": {"Vzz_1e21_V_per_m2": -4.99, "asymmetry": 0.15, "isotope": "75As", "quadrupole_coupling_size_MHz": 37.5, "highest_NQR_line_MHz": 18.8}}}, "structure": {"cell": {"a": 4.327, "c": 10.232}, "sites": [["Sr", "2g", 0, 0.5, 0.2583], ["Mn", "1a", 0, 0, 0], ["Cu", "1b", 0.5, 0.5, 0], ["Cu", "2g", 0, 0.5, 0.6214], ["As", "1c", 0.5, 0.5, 0.5], ["As", "1d", 0, 0, 0.5], ["As", "2g", 0, 0.5, 0.8631]], "relaxed_in": "r²SCAN", "starting_structure": "a calculated one from the Alexandria database"}, "ground_state": {"method": "r²SCAN", "program": "dft", "energy_above_hull_meV_per_atom": 9, "magnetic_order": "antiferromagnetic"}, "notes_on_the_results": {"notes": ["By Löwdin's projections, Cu1's d orbitals hold 9.79 electrons, and dxy + dx²−y² − (dxz + dyz)/2 − dz² is 0.00, with z along the axis of Vzz; Cu2's d orbitals hold 9.72 electrons, and dxy + dx²−y² − (dxz + dyz)/2 − dz² is −0.02, with z along the axis of Vzz. These counts move charge from anions to cations, so they compare only between sites with like neighbours, and to about 0.03 electron. A positive imbalance makes Vzz more positive, but uneven p orbitals, which aren't counted, often outweigh it.", "At Sr, Mn, As1, As2 and As3, a coarser mesh of k-points may change the gradient by up to a quarter, or by 0.04 × 10²¹ V/m² where it is small."]}, "run_times": {"this_property": ["r²SCAN single point with electric field gradients, 2 runs (20 atoms, spin-polarised): 68 s (243 k-points) and 1.7 min (512 k-points) on 16 vCPUs (AMD EPYC).", "r²SCAN single point (20 atoms, 243 k-points, spin-polarised): 86 s on 16 vCPUs (AMD EPYC).", "Together these used 69 vCPU-minutes."]}}